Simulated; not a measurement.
{"film": "amorphous Ga₂O₃", "defect": "an oxygen vacancy", "method": "Plane-wave PAW DFT in VASP 6.6.1, with the potentials In_d, Ga_d_GW, Zn, O and H, at 450 eV, in a periodic amorphous cell of about 72 metal atoms, made self-consistent at the one k-point (¼, ¼, ¼). Each run begins with a rough one in PBEsol, which in a charged cell gives a BRMIX warning, as it starts from neutral atoms. Every run is a single point at a structure that r²SCAN relaxed in our DFT code, in a cell that a learned potential had quenched. A defect's structure is a minimum from a search about one site. It needn't be the lowest there, nor its charge the stable one. The cell has one defect for about 100 O, and a uniform background cancels any charge. Its O are matched to the perfect film's by the least movement, which also names any vacant site, and a distance from the defect is from the nearest of that site and its H. The O K edge is the absorption of X-rays by one O's 1s electron, in the dipole approximation, as the mean of three polarisations. The cell is made self-consistent, without spin, with a whole 1s electron or half of one taken from that O and from the cell, in the meta-GGA r²SCAN or LAK. With that density held, the empty levels are found at four special k-points. A line's energy is its level, plus the cost in total energy of the whole hole in the same functional, plus one constant for each method, which puts crystalline ZnO's highest peak at 537.6 eV, the median of seven published spectra, which span 1.1 eV. Lines are Gaussians, 1 eV wide at half height, and there are no vibrations or excitations of a second electron. Everything is for 528 to 548 eV. The edge is where the cross-section first reaches 0.25 Mb, the mean energy is weighted by it, and a peak is a maximum that stands out by 3% of the highest. An initial-state shift is the depth of r²SCAN's 1s level with no hole, less the mean in the perfect cell. For that, the levels of the half of the atoms that lie furthest from the defect are aligned with the perfect cell's. The O is the hydroxyl's, or at a vacancy the one within 4 Å whose level the vacancy changes most, up or down. It's compared with the O at the same site of the perfect film. A film's spectrum would be the mean over all its O. The initial-state shifts aren't corrected for the charged defect's periodic images or background. In, Ga and Zn count as bonded to O within 2.65, 2.35 and 2.5 Å, and to H within 2.45, 2.2 and 2.25, and H to O within 1.3.", "film's_making": "The film is modelled by 8 cubic, periodic and stoichiometric cells of 180 atoms, with no surface and no hydrogen of their own. A learned potential cooled each from a melt, at 10 K/ps from 1,900 to 700 K, at no pressure. r²SCAN relaxed the cells to zero pressure, though a cube keeps a shear stress of about 1 GPa, and aged them: it put a vacancy (neutral, and +2) or a proton at each O, or a hydride beside each metal atom, relaxed, undid that and relaxed again, and kept any form that was over 0.04 eV lower with no O–O or metal–metal bond. A wider search can still find lower ones. A sputtered or ALD film isn't made so, and its structure may differ.", "known_errors": "At three sites in r²SCAN with a whole hole, a 3×3×3 mesh in place of the four k-points changed the cross-section by 1% on average, and moved the edge and peaks by at most 0.1 eV, though a faint peak can come or go. No larger cell was tried, and no second code has repeated a spectrum.", "lab_check": "Six measured peaks of crystalline β-Ga₂O₃, In₂O₃ and Mg(OH)₂ were compared with our nearest ones. On the scale that we had fixed beforehand, from the highest peaks of ZnO and MgO, r²SCAN's with a whole hole were 1.0 eV off on average, or 30% of the peaks' spacing, which misses our bar of 15%. That matched different peaks of MgO, so after seeing the spectra we set the scale here on ZnO alone. On it the miss is 0.5 eV (15%) with a whole hole in either functional, which is no fresh test. Half a hole does as well on the oxides, but gives no separate first peak in the hydroxide. The heights weren't checked, and we found no measured spectrum of a film like these or of a defect.", "series": "O K edges: oxygen vacancies in amorphous Ga₂O₃", "cell": {"name": "cell 8, site 129", "atoms_with_no_defect": "Ga72 O108", "side_Å": 12.96, "film's_density_g/cm³": 5.26}, "charge": "+2", "metals_about_the_vacant_site_in_the_perfect_film": "Ga3", "atoms_within_4_Å_of_the_defect_or_described_below,_by_their_numbers_in_this_cell,_xyz_in_Å": "the vacant site: 0.00 0.00 0.00; O 79: 0.78 -1.89 0.31; Ga 16: 0.09 -1.58 -1.40; Ga 32: 0.01 -1.19 1.87; O 104: -0.54 0.55 2.23; O 99: -1.71 -1.14 -1.71; O 151: -1.35 2.38 0.26; O 140: 1.42 -0.75 -2.29; Ga 69: -2.12 1.37 1.65; O 128: 2.89 0.68 -0.66; O 160: -3.05 0.23 0.59; Ga 38: 1.94 2.08 -1.27; O 73: 0.64 1.85 -2.54; Ga 43: -3.01 0.09 -1.28; O 134: 1.40 -0.94 3.00; O 112: 1.50 3.09 0.21; O 126: -1.27 -2.43 2.19; Ga 0: -0.08 3.42 1.06; Ga 3: 0.94 1.16 3.31; Ga 50: 2.31 -3.05 0.38; O 101: -0.34 -3.25 -2.07; Ga 51: 3.31 -0.78 -1.91", "O": "atom 79", "is": "the most changed O within 4 Å", "neighbours_(and_how_many_O_each_metal_has)": "Ga at 1.86 Å (4 O), Ga at 1.87 Å (4 O), Ga at 1.92 Å (4 O)", "from_the_defect_Å": 2.07, "in_the_perfect_film": "Ga at 1.82 Å (4 O), Ga at 1.93 Å (5 O), Ga at 1.95 Å (5 O)", "moved_from_there_Å": 0.48, "initial-state_shift_in_r²SCAN_eV": 1.07, "of_which_the_change_from_the_perfect_film_eV": 1.35, "absorption_in_the_perfect_film": {"cross-section_in_Mb_at_every_0.5_eV_from_528_eV": {"r²SCAN, whole hole": "0.00 0.00 0.00 0.00 0.00 0.00 0.00 0.02 0.08 0.23 0.48 0.73 0.85 0.87 0.95 1.13 1.06 0.90 0.77 0.65 0.60 0.66 0.71 0.75 0.70 0.63 0.58 0.49 0.48 0.53 0.52 0.48 0.49 0.47 0.38 0.35 0.37 0.38 0.37 0.36 0.34", "r²SCAN, half a hole": "0.00 0.00 0.00 0.00 0.00 0.00 0.01 0.04 0.10 0.22 0.37 0.53 0.63 0.68 0.85 1.08 1.17 1.11 0.96 0.80 0.75 0.78 0.90 0.94 0.88 0.82 0.69 0.58 0.64 0.70 0.65 0.66 0.68 0.56 0.47 0.44 0.45 0.43 0.42 0.41 0.40", "LAK, whole hole": "0.00 0.00 0.00 0.00 0.00 0.00 0.01 0.03 0.10 0.27 0.51 0.71 0.80 0.86 0.98 1.13 1.02 0.83 0.71 0.62 0.60 0.64 0.68 0.71 0.65 0.59 0.56 0.47 0.46 0.52 0.52 0.48 0.48 0.45 0.36 0.34 0.36 0.37 0.36 0.34 0.33"}, "peaks_in_eV_(and_Mb)": {"r²SCAN, whole hole": "535.6 (1.14), 539.5 (0.75), 542.6 (0.54)", "r²SCAN, half a hole": "536.0 (1.17), 539.4 (0.94), 542.4 (0.70), 543.8 (0.69)", "LAK, whole hole": "535.5 (1.13), 539.4 (0.71), 542.7 (0.53), 546.3 (0.37)"}, "edge_eV": {"r²SCAN, whole hole": 532.55, "r²SCAN, half a hole": 532.62, "LAK, whole hole": 532.46}, "mean_energy_eV": {"r²SCAN, whole hole": 539.03, "r²SCAN, half a hole": 539.51, "LAK, whole hole": 538.98}}, "absorption_with_the_defect": {"cross-section_in_Mb_at_every_0.5_eV_from_528_eV": {"r²SCAN, whole hole": "0.00 0.00 0.00 0.00 0.00 0.00 0.00 0.00 0.01 0.03 0.24 0.91 1.47 1.18 0.80 0.75 0.79 0.94 1.01 0.95 0.81 0.70 0.65 0.64 0.64 0.64 0.59 0.54 0.52 0.46 0.39 0.37 0.38 0.39 0.36 0.33 0.30 0.29 0.29 0.29 0.29", "r²SCAN, half a hole": "0.00 0.00 0.00 0.00 0.00 0.00 0.00 0.00 0.01 0.05 0.20 0.55 0.96 1.05 0.96 0.84 0.86 0.99 1.11 1.13 1.01 0.92 0.88 0.86 0.91 0.85 0.72 0.69 0.70 0.63 0.53 0.50 0.51 0.49 0.45 0.40 0.36 0.35 0.33 0.33 0.34", "LAK, whole hole": "0.00 0.00 0.00 0.00 0.00 0.00 0.00 0.00 0.02 0.07 0.41 1.12 1.34 0.93 0.74 0.77 0.82 0.94 0.98 0.93 0.78 0.64 0.60 0.61 0.61 0.60 0.56 0.51 0.49 0.44 0.39 0.37 0.38 0.39 0.36 0.32 0.29 0.27 0.28 0.28 0.29"}, "peaks_in_eV_(and_Mb)": {"r²SCAN, whole hole": "534.0 (1.48), 537.0 (1.01)", "r²SCAN, half a hole": "534.3 (1.06), 537.3 (1.15), 540.1 (0.91)", "LAK, whole hole": "533.9 (1.37), 536.9 (0.98)"}, "edge_eV": {"r²SCAN, whole hole": 533.01, "r²SCAN, half a hole": 533.1, "LAK, whole hole": 532.85}, "mean_energy_eV": {"r²SCAN, whole hole": 538.74, "r²SCAN, half a hole": 539.27, "LAK, whole hole": 538.66}}, "change_from_the_perfect_film_eV": {"edge": {"r²SCAN, whole hole": 0.46, "r²SCAN, half a hole": 0.48, "LAK, whole hole": 0.38}, "mean energy": {"r²SCAN, whole hole": -0.29, "r²SCAN, half a hole": -0.24, "LAK, whole hole": -0.32}}, "run_times": ["r²SCAN ground state, with core levels and field gradients, in VASP, 2 runs (179 to 180 atoms): 711 to 736 s each on 16 vCPUs (AMD EPYC).", "r²SCAN single point with a core hole, and its absorption at that density, in VASP, 2 runs (179 to 180 atoms): 1,962 to 2,547 s each on 16 vCPUs (AMD EPYC, Intel Xeon).", "r²SCAN single point with half a core hole, and its absorption at that density, in VASP, 2 runs (179 to 180 atoms): 1,463 to 2,367 s each on 16 vCPUs (AMD EPYC).", "LAK single point with a core hole, and its absorption at that density, in VASP, 2 runs (179 to 180 atoms): 2,346 to 2,932 s each on 16 vCPUs (AMD EPYC).", "LAK ground state, with core levels and field gradients, in VASP, 2 runs (179 to 180 atoms): 611 to 647 s each on 16 vCPUs (Intel Xeon)."]}